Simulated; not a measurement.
{"formula": "Sr2GaVO6", "space_group": "Fm-3m", "property": "electric field gradients and quadrupole couplings", "method": {"name": "r²SCAN", "program": "dft", "known_error": "In our tests on 74 crystals, 83 quadrupole couplings of various elements lay typically 10% from the measured ones, and within 25% four times in five, though small ones can be far off."}, "notes": ["The gradients are for atoms at rest. Vzz is the tensor's principal value of largest size. A coupling is the size of eQVzz/h, for the isotope's tabulated quadrupole moment Q (Stone, IAEA, INDC(NDS)-0833, 2021).", "The remaining notes are on the crystal's structure and ground state.", "The gap in r²SCAN is typically 20 to 30% too narrow, by our tests."], "structure": {"cell": {"a": 7.692}, "sites": [["Sr", "8c", 0.25, 0.25, 0.25], ["Ga", "4a", 0, 0, 0], ["V", "4b", 0.5, 0.5, 0.5], ["O", "24e", 0.2562, 0, 0]], "relaxed_in": "r²SCAN", "starting_structure": "a calculated one from the Open Quantum Materials Database"}, "values": {"sites": {"Sr": {"Vzz_1e21_V_per_m2": 0.0}, "Ga": {"Vzz_1e21_V_per_m2": 0.0}, "V": {"Vzz_1e21_V_per_m2": 0.0}, "O": {"Vzz_1e21_V_per_m2": 5.87, "asymmetry": 0.0, "Vzz_axis": "along ⟨100⟩ (along its bonds to Ga and V)", "isotope": "17O", "quadrupole_coupling_size_MHz": 3.63, "highest_NQR_line_MHz": 1.09}}}, "ground_state": {"method": "r²SCAN", "program": "dft", "energy_above_hull_meV_per_atom": 94, "magnetic_order": "none"}, "notes_on_the_results": {"notes": ["Among the atoms of O, Vzz lies along 3 different directions.", "By Löwdin's projections, O's p orbital along the axis of Vzz holds 1.56 electrons, and the two across it 1.70 each on average. These counts move charge from anions to cations, so they compare only between sites with like neighbours, and to about 0.03 electron. In our tests an imbalance of under 0.2 electron followed the gradient poorly."]}, "run_times": {"this_property": ["r²SCAN single point with electric field gradients (10 atoms, 7×7×7 k-mesh): 6 s on 4 vCPUs (AMD EPYC).", "r²SCAN single point (10 atoms, 7×7×7 k-mesh): 6 s on 4 vCPUs (AMD EPYC).", "Together these used 48 vCPU-seconds."]}}